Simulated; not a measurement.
{"formula": "BaCu2O2", "space_group": "I4_1/amd", "property": "core-level binding energy in X-ray photoemission", "of": {"line": "Cu 2p3/2"}, "method": {"name": "HSE06 without the valence electrons' spin–orbit coupling, with a core electron taken out of one atom in a supercell of 80 atoms, and the valence electrons relaxed (ΔSCF)", "program": "dft", "known_error": "In our tests without moments, this calculation in HSE06 put 15 measured lines of elements past Ti too low by 0.4 to 2.8 eV, so only differences between one element's crystals should be set against measurements."}, "notes": ["The hole leaves the supercell charged. The DFT code adds 0.34 eV for its periodic images, with the electrons' permittivity of 5.4 to 5.6 that it gives in r²SCAN.", "Counted from the valence band's top, an energy tells as much of that top as of the atom's charge, and a spectrum that is counted from the Fermi level would lie higher.", "The energies are the calculation's own, with no measured line to set their scale. In the supercell, the DFT code's search for a lower state of the electrons was off. Satellites, vibrations and surfaces are left out.", "The remaining notes are on the crystal's structure and ground state.", "r²SCAN puts Cu's and Ag's filled d levels too high, so such a compound's gap is typically 0.8 to 1.5 eV too narrow, and can close."], "values": {"binding_energy_from_the_valence_band_top_eV": 929.64, "counted_from": "the valence band's top"}, "structure": {"origin_choice": 2, "cell": {"a": 5.729, "c": 10.033}, "sites": [["Ba", "4a", 0, 0.75, 0.125], ["Cu", "8d", 0, 0, 0.5], ["O", "8e", 0, 0.25, 0.1372]], "relaxed_in": "r²SCAN", "starting_structure": "a measured one from the Crystallography Open Database"}, "ground_state": {"method": "r²SCAN", "program": "dft", "energy_above_hull_meV_per_atom": 0, "magnetic_order": "none"}, "notes_on_the_results": {"notes": ["The same calculation in plain r²SCAN gives 935.71 eV. Part of that difference is the core's own, and alike in all of the element's crystals."]}, "run_times": {"this_property": ["HSE06 single point (10 atoms, 72 k-points): 21 s on 16 vCPUs (AMD EPYC).", "r²SCAN DFPT permittivity and Born charges with their ground state (10 atoms, 5×5×5 k-mesh, 5×5×5 k-mesh for the density and further k-points of its own for the field's response): 19 s on 16 vCPUs (AMD EPYC).", "pydefect, image-charge correction: 2 s on 4 vCPUs (AMD EPYC).", "HSE06 ΔSCF core-level binding energy from a ground state and a spin-polarised core-hole run (80 atoms, 9 k-points): 32 min on 32 vCPUs (AMD EPYC).", "r²SCAN single point (10 atoms, 72 k-points): 7 s on 4 vCPUs (AMD EPYC).", "r²SCAN ΔSCF core-level binding energy from a ground state and a spin-polarised core-hole run (80 atoms, 9 k-points): 2.5 min on 16 vCPUs (AMD EPYC).", "Together these used 18 vCPU-hours."]}}